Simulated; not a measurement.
{"formula": "MgTiIrCu", "space_group": "F-43m", "property": "orbital make-up of the electronic states", "method": {"name": "r²SCAN, with Löwdin's projections of the states", "program": "our DFT code", "known_error": "In our tests on 61 crystals, our DFT code and VASP agreed within 0.05 eV on a centre and 1 point on a share nine times in ten, but another choice of orbitals often changes a share by 10 to 60% of itself, and typically moves a centre by 0.1 eV, or by 0.3 for an early metal's d and 0.7 for a metal's p."}, "notes": ["Our DFT code projects the states on free atoms' orbitals, made orthogonal by Löwdin's method, and our own script averages over energy, so counts and shares are approximate.", "A shell's centre is the mean energy of the middle 80% of its filled states, over all its element's atoms, and its marks are the means around their 10% and 90% points. Its count includes its share of the bonds, so a formally empty shell has one too.", "Energies are from the Fermi level, and states are counted down to −12 eV, or −17 for Ti 3d. A shell may have gaps between its marks, so its centre is a mean and needn't be a level. Weight in a distant band can pull a mark far out, and the centre too.", "Densities of states are of both spins, and are converged to about 5%, except beside narrow peaks and in dips. Those at the Fermi level are averaged over about 0.1 eV, so beside a steep edge they take in its tail.", "The rest of the states lies in shells that aren't named, such as most elements' outer s, or in no orbital, as between the atoms. Most metals' empty p shells aren't projected on, so their neighbours' counts and shares take in part of that weight.", "These states are calculated without spin–orbit coupling, which would split Ir 5d."], "values": {"filled_shells": {"Ti 3d": {"electrons_per_atom": 3.0, "centre_eV": -2.39, "lower_mark_eV": -4.7, "upper_mark_eV": -0.3}, "Ir 5d": {"electrons_per_atom": 8.3, "centre_eV": -3.14, "lower_mark_eV": -4.6, "upper_mark_eV": -1.9}, "Cu 3d": {"electrons_per_atom": 9.7, "centre_eV": -3.44, "lower_mark_eV": -4.3, "upper_mark_eV": -2.4}}, "states_at_the_fermi_level_per_eV_per_atom": 0.56, "mean_states_per_eV_per_atom_in_ranges_from_the_fermi_level": {"−1.5 to 0 eV": 0.43, "−0.3 to 0 eV": 0.51, "0 to 0.3 eV": 0.78, "0 to 1.5 eV": 0.61}, "shares_at_the_fermi_level_percent": {"Ti 3d": 53, "Ir 5d": 13, "Cu 3d": 8, "the rest": 27}, "states_at_the_fermi_level_per_eV_per_atom_of_its_element": {"Ti 3d": 1.19, "Ir 5d": 0.29, "Cu 3d": 0.17}}, "structure": {"cell": {"a": 6.153}, "sites": [["Mg", "4a", 0, 0, 0], ["Ti", "4b", 0.5, 0.5, 0.5], ["Ir", "4c", 0.25, 0.25, 0.25], ["Cu", "4d", 0.75, 0.75, 0.75]], "relaxed_in": "r²SCAN", "starting_structure": "a calculated one from the Alexandria database"}, "ground_state": {"method": "r²SCAN", "program": "our DFT code", "energy_above_hull_meV_per_atom": 70, "magnetic_order": "none"}, "notes_on_the_results": {"notes": ["Within 1.5 eV of the Fermi level the density of states, per eV and atom and averaged over about 0.1 eV, is highest (1.35) at the upper end of that range. Within 1.5 eV of the Fermi level it is lowest (0.020) at +0.75 eV."]}, "run_times": {"this_property": ["Our DFT code, r²SCAN single point with density of states (4 atoms, 10×10×10 k-mesh, 19×19×19 k-mesh for the density of states): 27 s on 4 vCPUs (Intel Xeon)."]}}